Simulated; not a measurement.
{"formula": "Ba2UF8", "space_group": "I4/mmm", "property": "magnetic ground state among collinear orders", "method": {"name": "r²SCAN+U (U = 1 eV on uranium)", "program": "dft", "known_error": "On oxides and halides of Ce and uranium we have tested it on only two measured magnets, which are too few to give its error."}, "notes": ["The moments are spins alone, and a site's is that within a sphere whose radius is about 0.4 of its atom's shortest bond.", "The values with spin–orbit coupling rest on a further run, with no atom moved and the spins started along c. All the others leave it out. A small change in an actinide's spin doesn't show that the coupling matters little.", "The moments on uranium are the spins alone, without the orbital moment, which opposes the spin and is usually as large or larger. The real moments on uranium, and their order, may be quite different, or they may vanish.", "In our tests on UO₂, CeO₂ and CeF₃, the gap in r²SCAN+U was about 1 to 3 eV too narrow (against the measured gaps in Chen and Kaltsoyannis, J. Phys. Chem. C 126, 11426, 2022; Lukens et al., Chemical Science, 2023; and Itoh et al., Journal of Luminescence, 2009).", "With spin–orbit coupling a gap in r²SCAN+U is usually too narrow, so it needn't be nearer the real one than the gap without."], "caution": "Some of these results are doubtful; see the notes after them.", "structure": {"cell": {"a": 6.306, "c": 11.187}, "sites": [["Ba", "4d", 0, 0.5, 0.25], ["U", "2a", 0, 0, 0], ["F", "16m", 0.2082, 0.2082, 0.1213]], "relaxed_in": "r²SCAN+U (U = 1 eV on uranium)", "starting_structure": "a calculated one, made by putting other elements into a structure from the Materials Project or the Crystallography Open Database and relaxing it with the learned potential PET-OMat"}, "values": {"magnetic_order": "ferromagnetic", "kind_of_order_is_decided_in_this_method": false, "net_moment_μB_per_formula_unit": 2.0, "magnetisation_T": 0.1, "site_moments_μB": {"U": 1.71}, "with_spin_orbit": {"sizes_of_spin_moments_μB": {"U": 1.61}, "net_spin_moment_μB_per_formula_unit": 1.9}, "without_it_on_the_same_k_points": {"sizes_of_spin_moments_μB": {"U": 1.71}, "net_spin_moment_μB_per_formula_unit": 2.0}, "list_of_orders": [{"order": "spins opposed in none of the U–U pairs at 6.31 Å and all at 7.10 Å", "energy_meV_per_magnetic_atom": -0.1}, {"order": "spins opposed in half of the U–U pairs at 6.31 Å and none at 7.10 Å", "energy_meV_per_magnetic_atom": 0.0}, {"order": "spins opposed in half of the U–U pairs at 6.31 Å and half at 7.10 Å", "energy_meV_per_magnetic_atom": 0.0}, {"order": "parallel spins", "energy_meV_per_magnetic_atom": 0}, {"order": "spins opposed in all of the U–U pairs at 6.31 Å and half at 7.10 Å", "energy_meV_per_magnetic_atom": 0.0}]}, "ground_state": {"method": "r²SCAN+U", "program": "dft", "energy_above_hull_meV_per_atom": 48}, "notes_on_the_results": {"notes": ["By their coarse meshes of k-points, the list's energies can be several meV off.", "The lowest orders that were compared lie within 1 meV per magnetic atom of each other, so in this method the crystal would order only below about 10 K, if at all, unless other pairs of spins couple more strongly.", "The crystal lies 48 meV per atom above another structure of this formula, one from Alexandria in space group C2/m.", "The magnetic order is undecided, since the lowest states are too close to rank with confidence. One of them has opposed spins and no net moment, and the values are for another.", "This is the lowest state found from seven collinear starts. The list's distances and energies, per U, are from rougher runs with fewer k-points, on the structure relaxed from parallel spins. With the full k-points, and relaxed only where that promised a gain, the best other state lies within 0.1 meV per U of it. The list leaves out further states, from 0.0 up.", "An order of the f orbitals strains the crystal by up to 1.2% and shifts atoms by up to 0.03 Å, which is averaged out in the structure that is given. Before that averaging, U has 8 F (4 at 2.27 and 4 at 2.33 Å).", "The electrons with a U may settle in several states, and this is the lowest that a search found in this cell. The orbitals with a U have less symmetry than the starting structure, and the atoms were free to follow. An order of f orbitals can distort a crystal far more here than it really does. A run that starts from free atoms' orbitals, with high parallel spins, ends instead in a metal. That lies 42 meV per atom above the lowest state that a search of the orbitals finds, with both on a starting guess that a learned potential had relaxed and DFT hadn't."]}}